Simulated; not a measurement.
{"formula": "(NH4)3Ta2(NH)3Cl7", "space_group": "Cmcm", "property": "effective masses", "method": {"name": "r²SCAN+rVV10 without spin–orbit coupling or phonons, as the bare bands' conductivity masses, averaged over each edge's carriers at 300 K", "program": "The DFT code and BoltzTraP2 26.3.1"}, "notes": ["A carrier's mass is the harmonic mean over directions.", "The distance to the next band is the least at one k-point, among the states within 0.1 eV of the edge.", "A density-of-states mass gives the effective density of states at 300 K, and can lie under the conductivity mass where a band isn't parabolic.", "Spin–orbit coupling on its heavy atoms can change the masses markedly.", "Values are capped at 50 mₑ. A heavier mass is only rough, and the interpolation's noise can make it far too light.", "Coordinates of k are in the reciprocal axes of the conventional cell.", "The remaining notes are on the crystal's structure and ground state.", "The gap in r²SCAN+rVV10 is typically 20 to 30% too narrow, by our tests."], "caution": "Some of these results are doubtful; see the notes after them.", "values": {"electron_mass_mₑ": 3.5, "electron_masses_by_direction_mₑ": {"along c": 2.3, "along b": 3.2, "along a": 8.6}, "electron_density_of_states_mass_mₑ": 2.6, "effective_density_of_conduction_states_at_300_K_per_cm3": 1e+20, "conduction_bottom_at": "Γ", "distance_to_the_next_conduction_band_eV": 0.06, "hole_mass_mₑ": 4.0, "hole_masses_by_direction_mₑ": {"along c": 1.6, "along a": 8.7, "along b": "over 50"}, "hole_density_of_states_mass_mₑ": 8.4, "effective_density_of_valence_states_at_300_K_per_cm3": 6.1e+20, "valence_top_at": "near k = (0.51, 0, 0.33)", "distance_to_the_next_valence_band_eV": 0.0}, "structure": {"cell": {"a": 10.813, "b": 19.012, "c": 7.758}, "sites": [["Ta", "4a", 0, 0, 0], ["Ta", "4c", 0, 0.1746, 0.25], ["N", "4c", 0, 0.5989, 0.25], ["N", "4c", 0, 0.9681, 0.25], ["N", "8f", 0, 0.1054, 0.0687], ["N", "8g", 0.2613, 0.8597, 0.25], ["H", "4c", 0, 0.9147, 0.25], ["H", "8f", 0, 0.1373, 0.5374], ["H", "8f", 0, 0.4331, 0.6439], ["H", "8g", 0.0775, 0.6299, 0.25], ["H", "8g", 0.2045, 0.9028, 0.25], ["H", "8g", 0.1473, 0.3805, 0.25], ["H", "16h", 0.2486, 0.1704, 0.6426], ["Cl", "4c", 0, 0.4387, 0.25], ["Cl", "8e", 0.224, 0, 0], ["Cl", "8f", 0, 0.2686, 0.0225], ["Cl", "8g", 0.2243, 0.1871, 0.25]], "relaxed_in": "r²SCAN+rVV10", "starting_structure": "a measured one from the Crystallography Open Database"}, "ground_state": {"method": "r²SCAN+rVV10", "program": "dft", "energy_above_hull_meV_per_atom": 95, "magnetic_order": "none"}, "notes_on_the_results": {"notes": ["Holes, whose edge lies at a point near k = (0.51, 0, 0.33): 1.56 mₑ along c, 8.67 along a and 1100 along b, with a harmonic mean of 3.97. Their density-of-states mass, with all bands and valleys, is 8.40 mₑ. At the edge's own wavevector, the next band lies 0.20 eV lower. Among the states within 0.1 eV of the edge, that vertical distance falls to zero.", "The remaining notes are on the crystal's structure and ground state.", "The crystal's relaxation moved far from the starting structure.", "Its volume ends 6% larger and its cell's a ends 6% longer than in the measured structure from which it began, which is beyond the usual error."], "on_the_method": {"known_error": "We have no test on bands as narrow as its electrons' and holes', whose masses depend strongly on the functional, and whose real carriers often hop as small polarons."}}, "run_times": {"this_property": ["r²SCAN+rVV10 single point with band energies, 7 runs (60 atoms, 16 k-points): from 7 s (bands at 1 k-point) to 1.8 min (bands at 139 k-points) on 16 vCPUs, summing to 7.1 min.", "BoltzTraP2, band interpolation and Boltzmann transport (60 atoms, 12 bands, 511 irreducible k-points): 12 s on 4 vCPUs (AMD EPYC).", "Together these used 1.9 vCPU-hours."]}}